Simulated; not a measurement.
{"material": "monolayer GaTe on PdTe₂", "family": "contacts to monolayer semiconductors", "design": {"channel": "GaTe", "contact": "PdTe2", "face": null}, "system": "monolayer GaTe on PdTe₂", "channel": "GaTe", "contact": "PdTe₂", "contact_structure": "1T", "contact_face": "(0001)", "method": "One unstrained sheet on a slab of the contact, relaxed in r²SCAN+rVV10 by our DFT code, with 0.1 eV of Gaussian smearing, from a structure that the learned potential PET-MAD had chosen and relaxed. The free sheet's HSE06 band edges, with spin–orbit shifts from r²SCAN in VASP, are placed by the electrostatic potential at the sheet's innermost atoms. The values are the cells' weighted mean.", "check_against_measurements": {"summary": "Against published spectra of 18 monolayers on clean conductors (such as those of Bruix et al.), hole barriers were 0.20 eV off (root mean square, and 0.64 at worst), and the change from one channel to another 0.13 eV off, while three monolayer transistors' electron barriers (Xing et al. and Liu et al.) were 0.16 to 0.63 eV under the calculated ones. The change from one contact to another is much less sure: in those spectra it was 0.23 eV off, no better than predicting no change (0.20), and in devices, mostly of thicker flakes that were calculated as one sheet, it was 0.34 eV off against 0.42, a gain that rests on one laboratory's series, with only 5 of 14 large calculated changes measured at half their size or more. One more measured contact gave no result, as its relaxation didn't settle. A later comparison, with one spectrum each of MoSSe, WSSe, PtTe₂, phosphorene, arsenene and PbI₂ (such as that of Sakano et al.), was worse: their hole barriers were 0.38 eV off (0.73 for phosphorene), and a change of channel 0.41 eV, against 0.73 for predicting none. Beyond those, only the dichalcogenides of Mo and W, PtSe₂, InSe and GaSe were compared. The other properties, the metallic compounds and most of the other contacts weren't.", "properties": {"electron barrier": {"bar": "missed, with an error of 0.23 eV in a change of contact in spectra, against 0.20 for predicting no change, though it met the bar in devices and, over all the spectra, for a change of channel", "least_change_taken_as_resolved": "0.45 eV"}, "hole barrier": {"bar": "missed, with an error of 0.23 eV in a change of contact in spectra, against 0.20 for predicting no change, though it met the bar in devices and, over all the spectra, for a change of channel", "least_change_taken_as_resolved": "0.45 eV"}}, "failed": {"a barrier's change between two contacts, against spectra": "an error in a change of 0.23 eV, against a bar of 0.40 and 0.20 for predicting no change, though it beat that against devices"}}, "limits": "This is an ideal, clean and static contact to an undoped sheet, unlike a metal that is evaporated straight onto one. The free sheet's edges are moved rigidly, which leaves out the contact's screening of the gap and the mixing of their states. Barriers read from transistors can be far lower. Only pure Fe, Co and Ni have spin, and no charge density wave is looked for. The sheet can shift one thin slab's work function by up to about 0.3 eV.", "definitions": "The electron barrier is the sheet's conduction edge less the Fermi level, and the hole barrier the Fermi level less its valence edge. The spacing is between the two facing planes of atoms. The work of separation parts the two without letting either relax.", "free_sheet": {"structure": "GaSe type", "lattice_A": [4.064, 4.064], "ionisation_energy_eV": 5.626, "electron_affinity_eV": 3.504}, "values": {"electron_barrier_eV": 1.071, "hole_barrier_eV": 1.051, "work_function_of_slab_underside_eV": 4.803, "vacuum_level_change_on_adding_sheet_eV": -0.223, "rigid_work_of_separation_J_per_m2": 0.325, "spacing_between_outer_planes_A": 3.19}, "cells": [{"contact_thickness": "2 layers", "contact_strains": [0.0034, 0.0034], "area_A2": 14.3, "weight": 1, "values": {"electron_barrier_eV": 1.071, "hole_barrier_eV": 1.051, "work_function_of_slab_underside_eV": 4.803, "vacuum_level_change_on_adding_sheet_eV": -0.223, "rigid_work_of_separation_J_per_m2": 0.325, "spacing_between_outer_planes_A": 3.19}, "largest_force_eV_per_A": 0.001, "structure_from_learned_potential": {"cell_A": [[4.064, 0.0, 0.0], [-2.032, 3.519, 0.0], [0.0, 0.0, 30.241]], "symbols": ["Ga", "Ga", "Te", "Te", "Te", "Pd", "Te", "Te", "Pd", "Te"], "positions_A": [[0.025, 2.349, 21.97], [0.022, 2.351, 19.541], [0.026, 4.695, 23.241], [0.024, 4.697, 18.27], [0.006, 0.0, 15.028], [2.04, 1.173, 13.664], [0.008, 2.347, 12.317], [0.0, 0.0, 9.711], [2.032, 1.173, 8.37], [0.0, 2.346, 7.0]]}, "structure_after_dft": {"cell_A": [[4.064, 0.0, 0.0], [-2.032, 3.519, 0.0], [0.0, 0.0, 30.241]], "symbols": ["Ga", "Ga", "Te", "Te", "Te", "Pd", "Te", "Te", "Pd", "Te"], "positions_A": [[0.016, 2.348, 21.888], [0.015, 2.347, 19.459], [0.016, 4.694, 23.147], [0.014, 4.694, 18.196], [0.004, 0.0, 15.006], [2.036, 1.173, 13.639], [0.004, 2.347, 12.301], [0.0, 0.0, 9.84], [2.032, 1.173, 8.505], [0.0, 2.346, 7.137]]}}], "run_times": ["starting structure from the learned potential PET-MAD (10 atoms): 27 s on 16 vCPUs (AMD EPYC).", "r²SCAN+rVV10 relaxation in our DFT code (10 atoms): 33 s on 16 vCPUs (AMD EPYC).", "r²SCAN+rVV10 single point in our DFT code (10 atoms): 25 s on 16 vCPUs (AMD EPYC).", "r²SCAN+rVV10 single points on the whole and its two parts in our DFT code (10 atoms): 18 s on 16 vCPUs (AMD EPYC)."]}